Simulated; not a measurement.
{"series": "Guests put into the same voids of amorphous W₂C", "what_changes": "the guest", "about": "These values are gathered from the members' own records, and the series may have further members that aren't given here. A pair of members is compared in the methods that have both. The methods disagree on it if two put it in opposite orders, each by more than any stated margin, and it's otherwise too close to tell if one is within that margin. Signs are counted likewise. A percentage is null where the mean size is within the margin. Agreement between methods doesn't show that they're right.", "quantities": [{"quantity": "the mean solution energy of an extra atom that was put into a void, against its element, in eV", "methods_and_checks": ["Plane-wave PAW DFT, on paths that a learned potential proposed, in cells of 100 to 120 atoms that learned potentials quenched. The other methods are single points on them, and PBEsol's and RPBE's are scaled to their own volumes. This missed its check. It rests on three loose measurements of Cu's activation energy, with a mark of 25% on average. The last probably includes the energy of solution, and our mean top over the element is 58% under it. We found no value that we could use for amorphous Ta–N, Ta–Si–N, Ti–Si–N, W–N or a carbide. In 32 scored cases in metallic glasses the same barrier was on average 53% off, and too low in all. So these single hops' barriers and rates shouldn't be taken for those of long-range diffusion. No solution energy was checked. Sites differ, so in nitrides and carbides a case's mean solution energy has a standard error of about 0.24 eV (34% of its typical size), and its mean barrier one of 0.23 eV (18%). In other hosts those are 0.16 eV (26%) and 0.18 eV (16%)."], "members": [{"member": "Li", "note": "In 1 of 6 places it took a host atom's site. Its record has doubts on 3 of 6 places.", "PBEsol": -0.11, "RPBE": -0.02}, {"member": "Be", "note": "Its record has doubts on 2 of 6 places.", "r²SCAN": -0.29, "PBEsol": -0.46, "RPBE": -0.31}, {"member": "B", "note": "Its record has doubts on 4 of 6 places.", "r²SCAN": -0.17, "PBEsol": -0.39, "RPBE": -0.19}, {"member": "Na", "note": "In 2 of 6 places it took a host atom's site. Its record has doubts on 2 of 6 places.", "r²SCAN": 2.39, "PBEsol": 2.57, "RPBE": 2.68}, {"member": "Mg", "note": "In 4 of 6 places it took a host atom's site. Its record has doubts on 1 of 6 places.", "r²SCAN": 0.93, "PBEsol": 0.98, "RPBE": 1.03}, {"member": "Al", "note": "In 1 of 6 places it took a host atom's site. Its record has doubts on 2 of 6 places.", "r²SCAN": 0.29, "PBEsol": 0.17, "RPBE": 0.35}, {"member": "Si", "note": "Its record has doubts on 3 of 6 places.", "r²SCAN": 0.46, "PBEsol": 0.06, "RPBE": 0.44}, {"member": "P", "note": "Its record has doubts on 2 of 6 places.", "PBEsol": -0.21, "RPBE": 0.2}, {"member": "K", "note": "In 4 of 6 places it took a host atom's site. Its record has doubts on 2 of 6 places.", "r²SCAN": 5.3, "PBEsol": 5.22, "RPBE": 5.51}, {"member": "Ti", "note": "In 3 of 6 places it took a host atom's site. Its record has doubts on 3 of 6 places.", "r²SCAN": -0.78, "PBEsol": -0.9, "RPBE": -0.65}, {"member": "V", "note": "In 2 of 6 places it took a host atom's site. Its record has doubts on 1 of 6 places.", "r²SCAN": -0.49, "PBEsol": -0.55}, {"member": "Cr"}, {"member": "Mn"}, {"member": "Fe"}, {"member": "Co"}, {"member": "Ni"}, {"member": "Cu", "note": "Its record has doubts on 3 of 6 places.", "PBEsol": 0.63, "RPBE": 0.9}, {"member": "Zn", "note": "Its record has doubts on 2 of 6 places.", "PBEsol": 1.0, "RPBE": 1.28}, {"member": "Ga", "note": "In 1 of 6 places it took a host atom's site. Its record has doubts on 3 of 6 places.", "PBEsol": 0.82, "RPBE": 1.13}, {"member": "Ge", "note": "In 1 of 6 places it took a host atom's site. Its record has doubts on 2 of 6 places.", "r²SCAN": 1.08, "PBEsol": 0.79, "RPBE": 1.1}, {"member": "Y", "note": "In 4 of 6 places it took a host atom's site. Its record has doubts on 2 of 6 places.", "r²SCAN": 0.26, "PBEsol": 0.16, "RPBE": 0.35}, {"member": "Zr", "note": "In 4 of 6 places it took a host atom's site. Its record has doubts on 3 of 6 places.", "r²SCAN": -0.26, "PBEsol": -0.41, "RPBE": -0.19}, {"member": "Nb", "note": "In 4 of 6 places it took a host atom's site. Its record has doubts on 1 of 6 places.", "r²SCAN": 0.14, "PBEsol": 0.15, "RPBE": 0.25}, {"member": "Mo", "note": "In 2 of 6 places it took a host atom's site. Its record has doubts on 3 of 6 places.", "RPBE": 0.52}, {"member": "Ru", "note": "In 2 of 6 places it took a host atom's site. Its record has doubts on 2 of 6 places.", "PBEsol": 0.19}, {"member": "Rh", "note": "In 1 of 6 places it took a host atom's site. Its record has doubts on 3 of 6 places.", "r²SCAN": 0.32, "PBEsol": 0.17, "RPBE": 0.3}, {"member": "Pd", "note": "In 2 of 6 places it took a host atom's site. Its record has doubts on 2 of 6 places.", "r²SCAN": 0.88, "PBEsol": 0.67, "RPBE": 0.85}, {"member": "Ag", "note": "In 1 of 6 places it took a host atom's site. Its record has doubts on 2 of 6 places.", "r²SCAN": 2.55, "RPBE": 2.52}, {"member": "In", "note": "In 3 of 6 places it took a host atom's site. Its record has doubts on 2 of 6 places.", "r²SCAN": 2.3, "PBEsol": 2.16, "RPBE": 2.47}, {"member": "Sn", "note": "In 3 of 6 places it took a host atom's site. Its record has doubts on 2 of 6 places.", "r²SCAN": 2.59, "PBEsol": 2.29, "RPBE": 2.58}, {"member": "Sb", "note": "In 1 of 6 places it took a host atom's site. Its record has doubts on 2 of 6 places.", "r²SCAN": 2.7, "PBEsol": 2.35, "RPBE": 2.65}, {"member": "La", "note": "In 2 of 6 places it took a host atom's site. Its record has doubts on 1 of 6 places.", "r²SCAN": 2.35, "PBEsol": 2.22, "RPBE": 2.37}, {"member": "Hf", "note": "In 4 of 6 places it took a host atom's site. Its record has doubts on 3 of 6 places.", "r²SCAN": -0.16, "PBEsol": -0.21, "RPBE": -0.04}, {"member": "W", "note": "In 3 of 6 places it took a host atom's site. Its record has doubts on 3 of 6 places.", "PBEsol": 0.87, "RPBE": 1.01}, {"member": "Re", "note": "In 1 of 6 places it took a host atom's site. Its record has doubts on 3 of 6 places.", "r²SCAN": 0.65, "PBEsol": 0.45, "RPBE": 0.63}, {"member": "Ir", "note": "Its record has doubts on 3 of 6 places.", "PBEsol": 0.42, "RPBE": 0.52}, {"member": "Pt", "note": "Its record has doubts on 2 of 6 places.", "r²SCAN": 0.47, "PBEsol": 0.36, "RPBE": 0.51}, {"member": "Au", "note": "Its record has doubts on 2 of 6 places.", "r²SCAN": 2.06, "PBEsol": 1.79, "RPBE": 2.04}, {"member": "Bi", "note": "In 4 of 6 places it took a host atom's site. Its record has doubts on 3 of 6 places.", "r²SCAN": 3.97, "PBEsol": 3.59, "RPBE": 3.81}]}, {"quantity": "the mean barrier of the lowest single hop that was found from where it came to rest, in eV", "methods_and_checks": ["Plane-wave PAW DFT, on paths that a learned potential proposed, in cells of 100 to 120 atoms that learned potentials quenched. The other methods are single points on them, and PBEsol's and RPBE's are scaled to their own volumes. This missed its check. It rests on three loose measurements of Cu's activation energy, with a mark of 25% on average. The last probably includes the energy of solution, and our mean top over the element is 58% under it. We found no value that we could use for amorphous Ta–N, Ta–Si–N, Ti–Si–N, W–N or a carbide. In 32 scored cases in metallic glasses the same barrier was on average 53% off, and too low in all. So these single hops' barriers and rates shouldn't be taken for those of long-range diffusion. No solution energy was checked. Sites differ, so in nitrides and carbides a case's mean solution energy has a standard error of about 0.24 eV (34% of its typical size), and its mean barrier one of 0.23 eV (18%). In other hosts those are 0.16 eV (26%) and 0.18 eV (16%)."], "members": [{"member": "Li", "note": "In 1 of 6 places it took a host atom's site. Its record has doubts on 3 of 6 places.", "r²SCAN": 2.24, "PBEsol": 2.36, "RPBE": 2.18}, {"member": "Be", "note": "Its record has doubts on 2 of 6 places.", "r²SCAN": 1.48, "PBEsol": 1.54, "RPBE": 1.42}, {"member": "B", "note": "Its record has doubts on 4 of 6 places.", "r²SCAN": 0.97, "PBEsol": 0.97, "RPBE": 0.9}, {"member": "Na", "note": "In 2 of 6 places it took a host atom's site. Its record has doubts on 2 of 6 places.", "r²SCAN": 2.07, "PBEsol": 2.16, "RPBE": 1.95}, {"member": "Mg", "note": "In 4 of 6 places it took a host atom's site. Its record has doubts on 1 of 6 places.", "r²SCAN": 2.94, "PBEsol": 3.08, "RPBE": 2.79}, {"member": "Al", "note": "In 1 of 6 places it took a host atom's site. Its record has doubts on 2 of 6 places.", "r²SCAN": 2.06, "PBEsol": 2.08, "RPBE": 1.94}, {"member": "Si", "note": "Its record has doubts on 3 of 6 places.", "r²SCAN": 1.83, "PBEsol": 1.99, "RPBE": 1.7}, {"member": "P", "note": "Its record has doubts on 2 of 6 places.", "r²SCAN": 1.66, "PBEsol": 1.73, "RPBE": 1.57}, {"member": "K", "note": "4 of 6 places gave a value. In 4 of 6 places it took a host atom's site. Its record has doubts on 2 of 6 places.", "r²SCAN": 2.97, "PBEsol": 2.94, "RPBE": 2.84}, {"member": "Ti", "note": "In 3 of 6 places it took a host atom's site. Its record has doubts on 3 of 6 places.", "r²SCAN": 2.91, "PBEsol": 2.94, "RPBE": 2.71}, {"member": "V", "note": "In 2 of 6 places it took a host atom's site. Its record has doubts on 1 of 6 places.", "PBEsol": 1.87, "RPBE": 1.71}, {"member": "Cr"}, {"member": "Mn"}, {"member": "Fe"}, {"member": "Co"}, {"member": "Ni"}, {"member": "Cu", "note": "Its record has doubts on 3 of 6 places.", "r²SCAN": 1.7, "RPBE": 1.58}, {"member": "Zn", "note": "Its record has doubts on 2 of 6 places.", "r²SCAN": 1.76, "RPBE": 1.63}, {"member": "Ga", "note": "In 1 of 6 places it took a host atom's site. Its record has doubts on 3 of 6 places.", "r²SCAN": 2.29, "PBEsol": 2.38, "RPBE": 2.12}, {"member": "Ge", "note": "In 1 of 6 places it took a host atom's site. Its record has doubts on 2 of 6 places.", "r²SCAN": 2.36, "PBEsol": 2.37, "RPBE": 2.19}, {"member": "Y", "note": "5 of 6 places gave a value. In 4 of 6 places it took a host atom's site. Its record has doubts on 2 of 6 places.", "r²SCAN": 3.14, "PBEsol": 3.32, "RPBE": 3.02}, {"member": "Zr", "note": "In 4 of 6 places it took a host atom's site. Its record has doubts on 3 of 6 places.", "PBEsol": 3.14, "RPBE": 2.8}, {"member": "Nb", "note": "In 4 of 6 places it took a host atom's site. Its record has doubts on 1 of 6 places.", "r²SCAN": 2.82, "PBEsol": 2.79, "RPBE": 2.63}, {"member": "Mo", "note": "In 2 of 6 places it took a host atom's site. Its record has doubts on 3 of 6 places.", "r²SCAN": 2.38, "PBEsol": 2.5, "RPBE": 2.28}, {"member": "Ru", "note": "In 2 of 6 places it took a host atom's site. Its record has doubts on 2 of 6 places.", "r²SCAN": 1.97, "PBEsol": 2.04, "RPBE": 1.9}, {"member": "Rh", "note": "In 1 of 6 places it took a host atom's site. Its record has doubts on 3 of 6 places.", "r²SCAN": 2.14, "PBEsol": 2.16, "RPBE": 2.05}, {"member": "Pd", "note": "In 2 of 6 places it took a host atom's site. Its record has doubts on 2 of 6 places.", "r²SCAN": 2.03, "PBEsol": 2.01, "RPBE": 1.92}, {"member": "Ag", "note": "In 1 of 6 places it took a host atom's site. Its record has doubts on 2 of 6 places.", "PBEsol": 2.28, "RPBE": 2.13}, {"member": "In", "note": "5 of 6 places gave a value. In 3 of 6 places it took a host atom's site. Its record has doubts on 2 of 6 places.", "r²SCAN": 2.54, "PBEsol": 2.56, "RPBE": 2.41}, {"member": "Sn", "note": "In 3 of 6 places it took a host atom's site. Its record has doubts on 2 of 6 places.", "r²SCAN": 2.88, "PBEsol": 3.09, "RPBE": 2.76}, {"member": "Sb", "note": "In 1 of 6 places it took a host atom's site. Its record has doubts on 2 of 6 places.", "r²SCAN": 2.4, "PBEsol": 2.43, "RPBE": 2.24}, {"member": "La", "note": "5 of 6 places gave a value. In 2 of 6 places it took a host atom's site. Its record has doubts on 1 of 6 places.", "r²SCAN": 3.44, "PBEsol": 3.62, "RPBE": 3.25}, {"member": "Hf", "note": "In 4 of 6 places it took a host atom's site. Its record has doubts on 3 of 6 places.", "r²SCAN": 3.47, "PBEsol": 3.54, "RPBE": 3.28}, {"member": "W", "note": "In 3 of 6 places it took a host atom's site. Its record has doubts on 3 of 6 places.", "PBEsol": 2.36, "RPBE": 2.19}, {"member": "Re", "note": "In 1 of 6 places it took a host atom's site. Its record has doubts on 3 of 6 places.", "r²SCAN": 2.19, "PBEsol": 2.36, "RPBE": 2.15}, {"member": "Ir", "note": "Its record has doubts on 3 of 6 places.", "r²SCAN": 1.86, "PBEsol": 1.86, "RPBE": 1.77}, {"member": "Pt", "note": "Its record has doubts on 2 of 6 places.", "r²SCAN": 2.24, "PBEsol": 2.23, "RPBE": 2.12}, {"member": "Au", "note": "Its record has doubts on 2 of 6 places.", "PBEsol": 2.28, "RPBE": 2.11}, {"member": "Bi", "note": "In 4 of 6 places it took a host atom's site. Its record has doubts on 3 of 6 places.", "r²SCAN": 2.14, "PBEsol": 2.28, "RPBE": 2.06}]}, {"quantity": "the mean energy at that hop's top, against the guest's element, in eV", "methods_and_checks": ["Plane-wave PAW DFT, on paths that a learned potential proposed, in cells of 100 to 120 atoms that learned potentials quenched. The other methods are single points on them, and PBEsol's and RPBE's are scaled to their own volumes. This missed its check. It rests on three loose measurements of Cu's activation energy, with a mark of 25% on average. The last probably includes the energy of solution, and our mean top over the element is 58% under it. We found no value that we could use for amorphous Ta–N, Ta–Si–N, Ti–Si–N, W–N or a carbide. In 32 scored cases in metallic glasses the same barrier was on average 53% off, and too low in all. So these single hops' barriers and rates shouldn't be taken for those of long-range diffusion. No solution energy was checked. Sites differ, so in nitrides and carbides a case's mean solution energy has a standard error of about 0.24 eV (34% of its typical size), and its mean barrier one of 0.23 eV (18%). In other hosts those are 0.16 eV (26%) and 0.18 eV (16%)."]}]}